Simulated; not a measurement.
{"formula": "NaScNp2O8", "space_group": "Cmmm", "property": "relaxed structure and formation energy", "method": {"name": "r²SCAN", "program": "dft", "known_error": "On compounds of Pa to Cm in our tests, with or without rVV10, it missed over 50 measured formation enthalpies by 0.07 to 0.08 eV per atom and 147 volumes by 2.2% on average."}, "notes": ["A learned potential took the relaxation's first steps, and DFT finished it. No distortion of lower symmetry was looked for, except any that an order of spins or orbitals brings, so the crystal may be unstable against one.", "The values with spin–orbit coupling rest on a further run, with no atom moved and the spins started along c. All the others leave it out. With Pa to Cm we haven't tested the coupling's effect on the formation energy against measurement, and it can differ much between functionals and between programs.", "The hull is built from a list of measured and predicted phases of these elements, in the same method. Most of those were relaxed by a learned potential and then loosely by DFT, which in a few left the potential's cell as it was.", "In our tests the cohesive energies of 22 transition metals missed by 0.4 eV per atom on average, and a compound carries its elements' errors in proportion.", "In our tests the cohesive energies of Th to Cm missed by up to 1 eV per atom.", "A label such as O1 counts that element's sites, in the structure's order.", "The formation energy is relative to bcc Na, hcp Sc (ferromagnetic in r²SCAN, unlike the real metal; the moments lower that metal by about 40 meV per Sc atom), α-Np and O₂ molecules.", "Our list of phases has no other structure of this formula, so none was compared.", "A partly filled 5f shell has several states in r²SCAN, and a calculation can end in one that is up to 0.1 eV per atom above the lowest, with another gap and another ranking of the magnetic orders.", "The moments on neptunium are the spins alone, without the orbital moment, which opposes the spin and is usually as large or larger. The real moments on neptunium, and their order, may be quite different, or they may vanish.", "Neptunium has no stable isotope, so this crystal is radioactive.", "Its gap is called direct or indirect in the zone of the magnetic cell, which is twice as large as the crystal's primitive cell and folds its bands. r²SCAN puts the filled 5f levels of neptunium too high and the empty ones too low, so the real gap may be much wider than r²SCAN's, as it was by 1.5 to 2 eV in our tests of three dioxides.", "With spin–orbit coupling a gap in r²SCAN is usually too narrow, so it needn't be nearer the real one than the gap without.", "r²SCAN can choose the wrong magnetic order, or give one to a crystal that really has none."], "values": {"formation_energy_eV_per_atom": -3.069, "energy_above_hull_meV_per_atom": 42, "cohesive_energy_eV_per_atom": 6.12, "band_gap_eV": 1.42, "gap_is_direct": false, "least_direct_gap_eV": 1.44, "density_g_per_cm3": 6.96, "volume_Å3_per_atom": 13.32, "magnetic_order": "antiferromagnetic", "kind_of_order_is_decided_in_this_method": true, "net_moment_μB_per_formula_unit": 0.0, "formation_energy_with_spin_orbit_eV_per_atom": -3.111, "band_gap_with_spin_orbit_eV": 1.09, "dimensions_of_bonding": 3, "is_polar": false, "nearest_neighbours_Å": {"Np–O": 1.93, "Sc–O": 2.12, "Na–O": 2.24}, "neighbours": {"Na": "6 O (2 at 2.24 and 4 at 2.33 Å) [NaO₆ octahedron, angles 75 to 105°]", "Sc": "6 O (2 at 2.12 and 4 at 2.14 Å) [ScO₆ octahedron, angles 83 to 97°]", "Np": "6 O (2 at 1.93, 2 at 2.12 and 2 at 2.20 Å) [NpO₆ octahedron, uneven bonds, angles 71 to 107°]", "O1": "2 Np at 2.12 Å and 1 Na at 2.24 Å", "O2": "1 Sc at 2.12 Å and 2 Np at 2.20 Å", "O3": "1 Np at 1.93 Å, 1 Sc at 2.14 Å and 1 Na at 2.33 Å"}, "shortest_distances_of_other_pairs_Å": {"Np–Np": 3.45, "Na–Sc": 3.46, "Na–Np": 3.75, "Sc–Np": 3.76}, "lowest_mixture_of_other_formulas": [{"formula": "Na2Np2O7", "space_group": "C2/m", "share_of_atoms": 0.458, "formation_energy_eV_per_atom": -2.841, "structure_is_by_analogy": true}, {"formula": "Sc2NpO6", "space_group": "P4_2/mnm", "share_of_atoms": 0.375, "formation_energy_eV_per_atom": -3.502, "structure_is_from": "Alexandria"}, {"formula": "NpO3", "space_group": "I4/mcm", "share_of_atoms": 0.167, "formation_energy_eV_per_atom": -2.971, "structure_is_by_analogy": true}], "energy_above_that_mixture_meV_per_atom": 42}, "structure": {"cell": {"a": 6.664, "b": 6.936, "c": 6.916}, "sites": [["Na", "2a", 0, 0, 0], ["Sc", "2d", 0, 0, 0.5], ["Np", "4l", 0, 0.5, 0.2495], ["O", "4i", 0, 0.3233, 0], ["O", "4j", 0, 0.3053, 0.5], ["O", "8o", 0.2117, 0, 0.268]], "relaxed_in": "r²SCAN", "before_relaxation": {"source": "a calculated one from the Alexandria database", "space_group": "Cmmm", "cell": {"a": 6.763, "b": 7.03, "c": 6.94}, "sites": [["Na", "2a", 0, 0, 0], ["Sc", "2d", 0, 0, 0.5], ["Np", "4l", 0, 0.5, 0.25], ["O", "4i", 0, 0.3251, 0], ["O", "4j", 0, 0.3066, 0.5], ["O", "8o", 0.2122, 0, 0.2698]]}}, "notes_on_the_results": {"notes": ["Through its 6 O, Na shares edges with 2 Sc, and corners with 8 Np. Through its 6 O, Sc shares edges with 2 Na, and corners with 8 Np. Through its 6 O, Np shares edges with 2 Np, and corners with 4 Na and 4 Sc."]}, "run_times": {"relaxation_and_ground_state": ["The learned potential PET-OMat, first guess at the structure, which DFT may not use (12 atoms): 8 s on 4 vCPUs (Intel Xeon).", "r²SCAN single point, 17 runs: from 11 s (12 atoms, 72 k-points, light settings) to 1.8 min (12 atoms, 256 k-points, spin-polarised) on 4 vCPUs (Intel Xeon), summing to 14 min.", "r²SCAN single point, 17 runs (spin-polarised): from 9 s (12 atoms, 72 k-points, light settings) to 57 s (48 atoms, 18 k-points, light settings) on 16 vCPUs, summing to 7.2 min.", "r²SCAN relaxation (12 atoms, 72 k-points, spin-polarised, 8 steps): 67 s on 16 vCPUs (Intel Xeon).", "r²SCAN single point with band energies, 4 runs (24 atoms, spin-polarised): from 18 s (16 k-points, bands at 13 k-points) to 74 s (128 k-points, bands at 90 k-points) on 16 vCPUs (Intel Xeon), summing to 3.0 min.", "r²SCAN+SOC single point with band energies, 2 runs (24 atoms, 16 k-points): 60 s (bands at 13 k-points) and 22 min (with a search for the band edges over many further k-points) on 16 vCPUs.", "Together these used 10 vCPU-hours."]}}